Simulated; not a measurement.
{"formula": "Ca3PbF2", "space_group": "Cmcm", "property": "spin–orbit splittings at the band edges", "method": {"name": "r²SCAN with spin–orbit coupling", "program": "dft", "known_error": "In our tests on 11 semiconductors with no atom heavier than tellurium, r²SCAN's split-off energies were typically 5% under the measured ones (in Carrier and Wei, arXiv:cond-mat/0403409), while its gaps are usually too narrow, and its spin splittings have had only one test against measurement (Sakano et al., arXiv:1205.3005)."}, "notes": ["The bands, and so the gap, were made self-consistent with spin–orbit coupling, with no atom moved.", "The crystal has an inversion, which with time reversal keeps every level twofold, so no band's spins are split.", "Coordinates of k are in the reciprocal axes of the conventional cell.", "The remaining notes are on the crystal's structure and ground state.", "Without spin–orbit coupling, the gap in r²SCAN of a compound of Pb, Bi or Po can be far wider than the real one, as it is in PbTe and Bi₂Te₃.", "With spin–orbit coupling a gap in r²SCAN is usually too narrow, so it needn't be nearer the real one than the gap without."], "caution": "Some of these results are doubtful; see the notes after them.", "values": {"r²SCAN_gap_without_the_coupling_eV": 1.23, "r²SCAN_gap_with_the_coupling_eV": 0.96, "valence_top_at": "Γ", "conduction_bottom_at": "zone-boundary point k = (0, 1, 0)", "valence_spin_splitting_meV": 0, "valence_spin_splitting_coefficient_α_eV_Å": 0, "conduction_spin_splitting_meV": 0, "conduction_spin_splitting_coefficient_α_eV_Å": 0}, "structure": {"cell": {"a": 9.006, "b": 11.647, "c": 5.293}, "sites": [["Ca", "4c", 0, 0.1107, 0.25], ["Ca", "8g", 0.2017, 0.387, 0.25], ["Pb", "4c", 0, 0.6945, 0.25], ["F", "8e", 0.1526, 0, 0]], "relaxed_in": "r²SCAN", "starting_structure": "a calculated one from the Alexandria database"}, "ground_state": {"method": "r²SCAN", "program": "dft", "energy_above_hull_meV_per_atom": 5, "magnetic_order": "none"}, "notes_on_the_results": {"notes": ["Without the coupling, the valence edge at Γ has three levels within 300 meV. With it, the second pair of levels there lies 227 meV lower than the first, and the third 836 meV lower. The closest fit to one threefold level has a split-off energy of 685 meV. That doesn't count as a value, since levels so far apart may be unrelated, and fit by chance.", "Without the coupling, the conduction edge isn't a threefold level that lies clear of the other bands, so it gets no split-off energy."]}, "run_times": {"this_property": ["r²SCAN+SOC single point with band energies (12 atoms, 45 k-points, with a search for the band edges over many further k-points): 27 s on 16 vCPUs (Intel Xeon)."]}}